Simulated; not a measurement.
{"formula": "C15H20N2O", "space_group": "Cc", "property": "spin–orbit splittings at the band edges", "method": {"name": "r²SCAN with spin–orbit coupling", "program": "dft", "known_error": "In our tests on 11 semiconductors with no atom heavier than tellurium, r²SCAN's split-off energies were typically 5% under the measured ones (in Carrier and Wei, arXiv:cond-mat/0403409), while its gaps are usually too narrow, and its spin splittings have had only one test against measurement (Sakano et al., arXiv:1205.3005)."}, "notes": ["The bands, and so the gap, were made self-consistent with spin–orbit coupling, with no atom moved.", "Coordinates of k are in the reciprocal axes of the conventional cell.", "The remaining notes are on the crystal's structure and ground state.", "In a crystal of molecules, the gap in r²SCAN+rVV10 was typically 35 to 45% narrower than by G₀W₀ in our tests."], "structure": {"cell": {"a": 10.085, "b": 12.843, "c": 10.442, "beta": 108.7}, "sites": [["C", "4a", 0, 0.0066, 0], ["C", "4a", 0.0532, 0.0409, 0.1475], ["C", "4a", 0.0587, 0.4279, 0.4292], ["C", "4a", 0.0739, 0.4754, 0.5542], ["C", "4a", 0.1943, 0.095, 0.179], ["C", "4a", 0.1973, 0.4683, 0.0842], ["C", "4a", 0.197, 0.241, 0.6989], ["C", "4a", 0.2069, 0.1994, 0.8245], ["C", "4a", 0.2587, 0.1337, 0.3233], ["C", "4a", 0.3103, 0.2323, 0.6508], ["C", "4a", 0.3271, 0.1475, 0.8991], ["C", "4a", 0.3736, 0.4348, 0.9646], ["C", "4a", 0.4011, 0.1833, 0.3433], ["C", "4a", 0.431, 0.1798, 0.7252], ["C", "4a", 0.4401, 0.135, 0.8501], ["H", "4a", 0.018, 0.327, 0.1859], ["H", "4a", 0.0065, 0.4716, 0.6158], ["H", "4a", 0.0636, 0.0272, 0.7132], ["H", "4a", 0.0832, 0.0361, 0.476], ["H", "4a", 0.1029, 0.281, 0.6396], ["H", "4a", 0.1205, 0.2068, 0.8642], ["H", "4a", 0.1844, 0.1613, 0.1101], ["H", "4a", 0.1878, 0.19, 0.3464], ["H", "4a", 0.2213, 0.4215, 0.2642], ["H", "4a", 0.2677, 0.0402, 0.1568], ["H", "4a", 0.2697, 0.0688, 0.3941], ["H", "4a", 0.3038, 0.2668, 0.5542], ["H", "4a", 0.3325, 0.1146, 0.9959], ["H", "4a", 0.346, 0.408, 0.8601], ["H", "4a", 0.3908, 0.2493, 0.2747], ["H", "4a", 0.3958, 0.3662, 0.0299], ["H", "4a", 0.4501, 0.2111, 0.4467], ["H", "4a", 0.4732, 0.1269, 0.3227], ["H", "4a", 0.4759, 0.4255, 0.4329], ["H", "4a", 0.4773, 0.4071, 0.6699], ["O", "4a", 0.2628, 0.4079, 0.1874], ["N", "4a", 0.166, 0.4532, 0.3851], ["N", "4a", 0.2496, 0.4826, 0.9812]], "relaxed_in": "r²SCAN+rVV10", "starting_structure": "a measured one from the Crystallography Open Database"}, "values": {"r²SCAN_gap_without_the_coupling_eV": 3.51, "r²SCAN_gap_with_the_coupling_eV": 3.51, "valence_top_at": "zone-boundary point k = (0, 1, 0)", "conduction_bottom_at": "Γ", "valence_spin_splitting_meV": 0, "valence_spin_splitting_coefficient_α_eV_Å": "under 0.05", "conduction_spin_splitting_meV": 0, "conduction_spin_splitting_coefficient_α_eV_Å": "under 0.05"}, "ground_state": {"method": "r²SCAN+rVV10", "program": "dft", "energy_above_hull_meV_per_atom": 135, "magnetic_order": "none"}, "notes_on_the_results": {"notes": ["Without the coupling, neither edge is a threefold level that lies clear of the other bands, so no split-off energy is given.", "Spins at the valence edge: the band's two branches lie within 1 meV of each other. Near the zone-boundary point k = (0, 1, 0) they have no splitting that is linear in k, or one with a coefficient under 0.05 eV Å.", "Spins at the conduction edge: the band's two branches lie within 1 meV of each other. Near Γ they have no splitting that is linear in k, or one with a coefficient under 0.05 eV Å.", "The remaining notes are on the crystal's structure and ground state.", "Its volume ends 5% smaller than in the measured structure from which it began. The calculation leaves out thermal and zero-point expansion."]}, "run_times": {"this_property": ["r²SCAN single point, 2 runs (76 atoms): 10 s (18 k-points) and 33 s (84 k-points) on 16 vCPUs (AMD EPYC).", "r²SCAN single point with band energies, 2 runs (76 atoms, 18 k-points): 24 s (bands at 25 k-points) and 40 s (bands at 53 k-points) on 16 vCPUs (AMD EPYC).", "r²SCAN+SOC single point with band energies (76 atoms, 18 k-points, with a search for the band edges over many further k-points): 97 s on 16 vCPUs (AMD EPYC).", "Together these used 54 vCPU-minutes."]}}